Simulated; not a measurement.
{"series": "Capture at the (+2/+1) level of Pt on a group-IV site, in several hosts", "what_changes": "the host", "about": "These values are gathered from the members' own records, and the series may have further members that aren't given here. A pair of members is compared in the methods that have both. The methods disagree on it if two put it in opposite orders, each by more than any stated margin, and it's otherwise too close to tell if one is within that margin. Signs are counted likewise. A percentage is null where the mean size is within the margin. Agreement between methods doesn't show that they're right.", "quantities": [{"quantity": "the level above the valence band, in eV", "methods_and_checks": ["DFT, in supercells of 120 to 224 sites, with the screened hybrid HSE06, r²SCAN with 1/ε∞ of exact exchange (DD-r²SCAN), the middle-range hybrid HISS and plain r²SCAN. Each has its own band edges and its own curves, along the line between the two charges' minima. A small v is a vacancy. HSE06's levels passed their lab check, missing 55 measured ones, mostly in Si, Ge and GaN, by 0.13 eV on average (10% of the gap), while HISS's and r²SCAN's failed it. HSE06's differences within a host missed by 0.14 eV, nearly their own mean size, its only three in oxides were about 0.4 eV too shallow, and no gate oxide or silicon nitride was checked."], "members": [{"member": "Pt_Si in silicon", "note": "It's outside the gap in r²SCAN.", "HSE06": 0.04, "DD-r²SCAN": 0.04, "HISS": 0.09, "r²SCAN": -0.06}, {"member": "Pt_Si in 3C-SiC", "note": "Its own record has further notes. The search for starts, in HSE06 or r²SCAN, met a state well under its own lowest Pt_Si(+2), at this charge or another, in which the host had rearranged further or another defect had formed. That state wasn't taken as a start.", "HSE06": 0.69, "DD-r²SCAN": 0.83, "HISS": 0.86, "r²SCAN": 0.44}, {"member": "Pt_Si in 4H-SiC", "note": "It lies on the hexagonal site of Si.", "HSE06": 0.58, "DD-r²SCAN": 0.69, "HISS": 0.72, "r²SCAN": 0.33}, {"member": "Pt_C in diamond", "HSE06": 1.17, "DD-r²SCAN": 1.29, "HISS": 1.38, "r²SCAN": 0.83}], "agreement": {"margin": 0.03, "all methods": {"on_each_member's_sign": {"agree": 3, "disagree": 1}, "on_each_pair's_order": {"agree": 6, "disagree": 0}}, "DD-r²SCAN against HSE06": {"on_each_member's_sign": {"agree": 4, "disagree": 0}, "on_each_pair's_order": {"agree": 6, "disagree": 0}, "mean_difference": 0.0925, "mean_absolute_difference_as_percent_of_the_mean_size": 14.9, "mean_absolute_difference_in_changes_between_members_as_percent_of_their_mean_size": 12.3}, "HISS against HSE06": {"on_each_member's_sign": {"agree": 4, "disagree": 0}, "on_each_pair's_order": {"agree": 6, "disagree": 0}, "mean_difference": 0.143, "mean_absolute_difference_as_percent_of_the_mean_size": 23.0, "mean_absolute_difference_in_changes_between_members_as_percent_of_their_mean_size": 14.6}, "r²SCAN against HSE06": {"on_each_member's_sign": {"agree": 3, "disagree": 1}, "on_each_pair's_order": {"agree": 6, "disagree": 0}, "mean_difference": -0.235, "mean_absolute_difference_as_percent_of_the_mean_size": 37.9, "mean_absolute_difference_in_changes_between_members_as_percent_of_their_mean_size": 20.6}}}, {"quantity": "the mean of the two charges' relaxation energies, in eV", "methods_and_checks": ["DFT, in supercells of 120 to 224 sites, with the screened hybrid HSE06, r²SCAN with 1/ε∞ of exact exchange (DD-r²SCAN), the middle-range hybrid HISS and plain r²SCAN. Each has its own band edges and its own curves, along the line between the two charges' minima. A small v is a vacancy. These missed their lab check: 20 in HSE06, mostly in GaN, were too large by 0.17 eV on average (53% of their mean), as an offset and not a factor, though changes within a host were good to 28%."], "members": [{"member": "Pt_Si in silicon", "HSE06": 0.13, "DD-r²SCAN": 0.12, "r²SCAN": 0.07}, {"member": "Pt_Si in 3C-SiC", "note": "Its own record has further notes.", "DD-r²SCAN": 0.28, "r²SCAN": 0.25}, {"member": "Pt_Si in 4H-SiC", "note": "It lies on the hexagonal site of Si.", "HISS": 0.32, "r²SCAN": 0.25}, {"member": "Pt_C in diamond", "HSE06": 0.27, "DD-r²SCAN": 0.28, "HISS": 0.3, "r²SCAN": 0.24}]}, {"quantity": "the classical barrier to capturing an electron, in eV, where the level is in the gap and the curves give one under 2.5", "methods_and_checks": ["DFT, in supercells of 120 to 224 sites, with the screened hybrid HSE06, r²SCAN with 1/ε∞ of exact exchange (DD-r²SCAN), the middle-range hybrid HISS and plain r²SCAN. Each has its own band edges and its own curves, along the line between the two charges' minima. A small v is a vacancy. These missed their lab check: half of 16 in HSE06 were 0.12 to 2.3 eV where the measured activation energy is under 0.09, so a high one doesn't show that the real capture is slow."], "members": [{"member": "Pt_Si in silicon", "note": "HSE06's, DD-r²SCAN's and HISS's rest on an extended curve."}, {"member": "Pt_Si in 3C-SiC", "note": "Its own record has further notes. HSE06's, DD-r²SCAN's, HISS's and r²SCAN's rest on an extended curve."}, {"member": "Pt_Si in 4H-SiC", "note": "It lies on the hexagonal site of Si. HSE06's is over 2.5."}, {"member": "Pt_C in diamond", "note": "HSE06's is over 2.5."}]}, {"quantity": "the classical barrier to capturing a hole, in eV, where the level is in the gap and the curves give one under 2.5", "methods_and_checks": ["DFT, in supercells of 120 to 224 sites, with the screened hybrid HSE06, r²SCAN with 1/ε∞ of exact exchange (DD-r²SCAN), the middle-range hybrid HISS and plain r²SCAN. Each has its own band edges and its own curves, along the line between the two charges' minima. A small v is a vacancy. These missed their lab check: half of 16 in HSE06 were 0.12 to 2.3 eV where the measured activation energy is under 0.09, so a high one doesn't show that the real capture is slow."], "members": [{"member": "Pt_Si in silicon", "HSE06": 0.02, "DD-r²SCAN": 0.01, "HISS": 0.01}, {"member": "Pt_Si in 3C-SiC", "note": "Its own record has further notes.", "r²SCAN": 0.04}, {"member": "Pt_Si in 4H-SiC", "note": "It lies on the hexagonal site of Si.", "HSE06": 0.08, "r²SCAN": 0.01}, {"member": "Pt_C in diamond"}]}]}